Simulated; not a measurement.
{"formula": "K2DyHoO4", "space_group": "P2/m", "property": "relaxed structure and formation energy", "method": {"name": "r²SCAN", "program": "our DFT code", "known_error": "On compounds of trivalent lanthanides with 4f in the core in our tests, it missed measured volumes by 1.5% and five formation enthalpies by 0.1 eV per atom on average. Its competing phases and elements may have used any of our builds. Put on one zero, their energies agreed within 0.13 meV per atom in nine of ten, but about one magnetic run in fifty ended in another state."}, "notes": ["A learned potential took the relaxation's first steps, and DFT finished it. No distortion of lower symmetry was looked for, except any that an order of spins or orbitals brings, so the crystal may be unstable against one.", "The hull is built from a list of measured and predicted phases of these elements, in the same method. Most of those were relaxed by a learned potential and then loosely by DFT, which in a few left the potential's cell as it was.", "A label such as K1 counts that element's sites, in the structure's order.", "The formation energy is relative to bcc K, hcp Dy (taken without spin, though weak 5d moments would lower that metal by about 20 meV per atom in r²SCAN with 4f frozen), hcp Ho (taken without spin, though weak 5d moments would lower that metal by about 20 meV per atom in r²SCAN with 4f frozen) and O₂ molecules.", "Our list of phases has no other structure of this formula, so none was compared.", "Dy and Ho are calculated as trivalent, with their 4f electrons held in the core, so those moments and levels are left out. Their PAW files are pslibrary's, regenerated with an added f projector that was set by agreement with VASP.", "Holding 4f in the core leaves false steps in formation energy from one lanthanide to the next. In our tests against measurement, and relative to La₂O₃, the sesquioxides in plain r²SCAN are bound too weakly by 0.4 eV for each Pr, 0.25 for Nd and 0.1 for Sm, and too strongly by up to 0.1 for Tb to Er and 0.2 for Tm. Gd's and Lu's, with 4f in the valence, are 0.15 and 0.2 too weak on that scale. The steps are smaller in alloys. The energy above the hull mostly cancels these steps. A frozen 4f shell overstates the lanthanides' contraction. In our r²SCAN tests against measured cells, insulators' volumes were typically 2% too large with Pr or Nd and 1 to 2% too small with Dy to Tm, against 0.5% too large with Y, La or Lu.", "The gap in r²SCAN is usually too narrow, but the 4f levels that are left out, above all Pr's and Tb's, can really lie inside a wide gap, and make the real one narrower still."], "values": {"formation_energy_eV_per_atom": -3.048, "energy_above_hull_meV_per_atom": 0, "band_gap_eV": 4.5, "gap_is_direct": false, "least_direct_gap_eV": 4.51, "density_g_per_cm3": 6.14, "volume_Å3_per_atom": 15.87, "magnetic_order_without_4f_moments": "none", "dimensions_of_bonding": 3, "is_polar": false, "nearest_neighbours_Å": {"Ho–O": 2.29, "Dy–O": 2.3, "K–O": 2.78}, "neighbours": {"K1": "6 O (4 at 2.78 and 2 at 2.79 Å) [KO₆ octahedron, angles 76 to 104°]", "K2": "6 O at 2.78 Å [KO₆ octahedron, angles 76 to 104°]", "Dy": "6 O at 2.30 Å [DyO₆ octahedron, angles 83 to 97°]", "Ho": "6 O at 2.29 Å [HoO₆ octahedron, angles 83 to 97°]", "O1": "1 Ho at 2.29 Å, 2 Dy at 2.30 Å and 3 K (2 at 2.78 and 1 at 2.79 Å)", "O2": "2 Ho at 2.29 Å, 1 Dy at 2.30 Å and 3 K at 2.78 Å"}, "shortest_distances_of_other_pairs_Å": {"K–K": 3.44, "Dy–Dy": 3.44, "Ho–Ho": 3.44, "Dy–Ho": 3.44, "K–Dy": 3.68, "K–Ho": 3.68}, "lowest_mixture_of_other_formulas": [{"formula": "KDyO2", "space_group": "R-3m", "share_of_atoms": 0.5, "formation_energy_eV_per_atom": -3.037, "structure_is_from": "the Materials Project"}, {"formula": "KHoO2", "space_group": "R-3m", "share_of_atoms": 0.5, "formation_energy_eV_per_atom": -3.06, "structure_is_from": "the Materials Project"}], "energy_above_that_mixture_meV_per_atom": 0}, "structure": {"cell": {"a": 5.96, "b": 3.441, "c": 6.502, "beta": 107.79}, "sites": [["K", "1a", 0, 0, 0], ["K", "1e", 0.5, 0.5, 0], ["Dy", "1f", 0, 0.5, 0.5], ["Ho", "1g", 0.5, 0, 0.5], ["O", "2m", 0.23, 0, 0.686], ["O", "2n", 0.2728, 0.5, 0.3144]], "relaxed_in": "r²SCAN", "before_relaxation": {"source": "a calculated one from the Alexandria database", "space_group": "P2/m", "cell": {"a": 6.017, "b": 3.474, "c": 6.572, "beta": 107.76}, "sites": [["K", "1a", 0, 0, 0], ["K", "1e", 0.5, 0.5, 0], ["Dy", "1f", 0, 0.5, 0.5], ["Ho", "1g", 0.5, 0, 0.5], ["O", "2m", 0.2295, 0, 0.6851], ["O", "2n", 0.2729, 0.5, 0.3152]]}}, "notes_on_the_results": {"notes": ["Through its 6 O, Dy shares edges with 2 Dy and 4 Ho. Through its 6 O, Ho shares edges with 4 Dy and 2 Ho. That count leaves out K.", "No moments survive from a start with parallel spins.", "The band gap is indirect, from Γ to the zone-boundary point k = (0.5, 0.5, −0.5). The least direct gap lies at Γ. Here k is in the reciprocal axes of the conventional cell."]}, "run_times": {"relaxation_and_ground_state": ["The learned potential PET-OMat, first guess at the structure, which DFT may not use (8 atoms): 16 s on 4 vCPUs (AMD EPYC).", "Our DFT code, r²SCAN single point, 2 runs (8 atoms): 13 s (72 k-points, spin-polarised) and 13 s (300 k-points) on 4 vCPUs (Intel Xeon).", "Our DFT code, r²SCAN relaxation (8 atoms, 72 k-points, 5 steps): 21 s on 4 vCPUs (Intel Xeon).", "Our DFT code, r²SCAN single point with band energies, 2 runs (8 atoms, 72 k-points): 9 s (bands at 10 k-points) and 14 s (bands at 137 k-points) on 4 vCPUs (Intel Xeon).", "Together these used 5.7 vCPU-minutes."]}}